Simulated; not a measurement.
{"formula": "Sr2NiSbO6", "space_group": "C2/m", "property": "a calculation that gave no result", "of": {"calculation": "magnetocrystalline anisotropy", "settings": {"functional": "r2SCAN", "self-consistent": false}}, "method": {"name": "magnetocrystalline anisotropy, for the crystal as relaxed in r²SCAN+U (U = 2.4 eV on Ni)", "program": "dft"}, "notes": ["The remaining notes are on the crystal's structure and ground state.", "r²SCAN+U can choose the wrong magnetic order, or give one to a crystal that really has none.", "With a U, an order of the d orbitals can distort a crystal far more than it really does."], "caution": "The crystal's structure or ground state is in some doubt; see the notes after the results.", "structure": {"cell": {"a": 9.695, "b": 5.475, "c": 5.525, "beta": 123.66}, "sites": [["Sr", "4i", 0.2525, 0, 0.7598], ["Ni", "2a", 0, 0, 0], ["Sb", "2d", 0, 0.5, 0.5], ["O", "4i", 0.2602, 0, 0.3102], ["O", "8j", 0.0299, 0.2466, 0.7842]], "relaxed_in": "r²SCAN+U (U = 2.4 eV on Ni)", "starting_structure": "a calculated one from the Open Quantum Materials Database"}, "ground_state": {"method": "r²SCAN+U", "program": "dft", "energy_above_hull_meV_per_atom": 41, "magnetic_order": "ferromagnetic"}, "notes_on_the_results": {"notes": ["The anisotropy is not settled, since the spins' response to spin–orbit coupling could not be solved.", "The remaining notes are on the crystal's structure and ground state.", "The crystal's relaxation began in space group Fm-3m with 10 atoms in the primitive cell, and didn't keep that symmetry.", "The crystal comes out as a metal with its U, which suits insulators: a U favours moments, and an order of charges or orbitals that would open a gap can be missed."]}, "run_times": {"this_calculation": ["r²SCAN single point with force-theorem magnetic anisotropy, stopped by an error (10 atoms, 336 k-points, spin-polarised): 38 s on 16 vCPUs (AMD EPYC)."]}}